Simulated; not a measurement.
{"material": "amorphous Tb₀.₇Ba₀.₃O₀.₉₈N₀.₂₅ on 4H-SiC", "family": "amorphous insulators on GaN and silicon carbide", "design": {"channel": "4H-SiC", "host": "Tb", "guest": "Ba", "share": 0.3, "nitrogen": 0.2}, "what": "one periodic stack of amorphous Tb₀.₇Ba₀.₃O₀.₉₈N₀.₂₅ and 4H-SiC(0001), with two interfaces", "formula": "Ba12Tb28C120H24N12O48Si120", "method": "Quenched from the melt with the learned potential PET-MAD, and partly relaxed in r²SCAN (our DFT code) with the channel's inner planes held. The barriers use this stack's line-up, HSE06 edges for the channel, and dielectric-dependent PBE0 edges for the vibrating glass. The channel is two mirrored halves, whose backs are capped with hydrogen and face each other across a gap.", "check_against_measurements": {"summary": "Barriers for holes were compared with 18 photoemission values from three groups, mostly of simple oxides on GaN. A change of insulator within one group's values was 0.63 eV off, against 1.03 eV for predicting no change, but among the metal oxides alone it was hardly better than predicting no change. Barriers for electrons failed the same check (1.6 eV off, no better than no change), and oxynitrides, the interface's own dipole and the other properties are unchecked.", "properties": {"barrier for holes": {"bar": "missed, with an error in a change of 0.63 eV, where 0.5 was allowed and predicting no change gives 1.03", "least_change_taken_as_resolved": "0.65 eV"}}, "failed": {"barrier for electrons": "an error in a change of 1.63 eV, against a bar of 0.50 and 1.60 for predicting no change"}}, "caveats": ["The learned potential treated Tb as Y. DFT has Tb with its 4f shell in the core, so the edges leave out any 4f levels.", "By our own rule, a cell is partly crystallised if its cations' strongest Bragg peak is over half a perfect crystal's. Glassy ones have 0.15 to 0.4 of it, and some lie between.", "The hybrid's gaps of these glasses can miss those of real films by about 2 eV either way. Silica's is 9.9 eV against a measured 8.9 (Afanas'ev and Stesmans, 2000), and MgO's barriers on GaN are 2.3 eV for holes and 0.1 for electrons, against a measured 1.2 and 2.8 (Supardan and colleagues, 2019)."], "caution": "Some of these results are doubtful; see the notes after them.", "quench_ps": 13.8, "partly_crystallised": false, "strongest_bragg_peak_of_the_cations": 0.325, "barriers_ev": {"electrons": 0.014, "holes": 0.022}, "r2scan_gap_at_one_k_point_ev": 0.687, "largest_force_left_ev_angstrom": 0.094, "structure_from_learned_potential": {"lattice_angstrom": [[9.228, 5.328, 0.0], [-9.228, 5.328, 0.0], [0.0, 0.0, 48.119]], "sites_fractional": [["Si", 0.0015, 0.503, 0.5694], ["Si", 0.1653, 0.8434, 0.5717], ["Si", 0.9951, 0.9992, 0.5708], ["Si", 0.1675, 0.3349, 0.5727], ["Si", 0.3349, 0.6736, 0.5692], ["Si", 0.3322, 0.1657, 0.5591], ["Si", 0.4989, 0.504, 0.5716], ["Si", 0.6672, 0.8404, 0.5708], ["Si", 0.5012, 0.0032, 0.5692], ["Si", 0.6676, 0.3335, 0.5705], ["Si", 0.8324, 0.6713, 0.5712], ["Si", 0.8333, 0.1707, 0.5705], ["C", 0.1663, 0.6732, 0.5572], ["C", 0.3345, 0.9998, 0.5551], ["C", 0.1641, 0.1666, 0.5572], ["C", 0.3324, 0.5021, 0.5576], ["C", 0.501, 0.8379, 0.5561], ["C", 0.5008, 0.3363, 0.557], ["C", 0.6656, 0.6693, 0.5577], ["C", 0.8342, 0.005, 0.5568], ["C", 0.6671, 0.1693, 0.5565], ["C", 0.8321, 0.5026, 0.5575], ["C", 0.997, 0.8355, 0.557], ["C", 0.0017, 0.3353, 0.5572], ["Si", 0.1662, 0.6678, 0.5178], ["Si", 0.3333, 0.9983, 0.516], ["Si", 0.1646, 0.1666, 0.5167], ["Si", 0.333, 0.5007, 0.518], ["Si", 0.5006, 0.8341, 0.5173], ["Si", 0.5016, 0.3352, 0.5166], ["Si", 0.6664, 0.6676, 0.5181], ["Si", 0.8331, 0.0005, 0.5176], ["Si", 0.6674, 0.1671, 0.5174], ["Si", 0.8334, 0.5007, 0.5178], ["Si", 0.9987, 0.833, 0.5178], ["Si", 0.0006, 0.3339, 0.5178], ["C", 0.1667, 0.5, 0.5042], ["C", 0.3333, 0.8333, 0.5042], ["C", 0.1667, 1.0, 0.5042], ["C", 0.3333, 0.3333, 0.5042], ["C", 0.5, 0.6667, 0.5042], ["C", 0.5, 0.1667, 0.5042], ["C", 0.6667, 0.5, 0.5042], ["C", 0.8333, 0.8333, 0.5042], ["C", 0.6667, 1.0, 0.5042], ["C", 0.8333, 0.3333, 0.5042], ["C", 0.0, 0.6667, 0.5042], ["C", 0.0, 0.1667, 0.5042], ["Si", 0.1667, 0.5, 0.4649], ["Si", 0.3333, 0.8333, 0.4649], ["Si", 0.1667, 1.0, 0.4649], ["Si", 0.3333, 0.3333, 0.4649], ["Si", 0.5, 0.6667, 0.4649], ["Si", 0.5, 0.1667, 0.4649], ["Si", 0.6667, 0.5, 0.4649], ["Si", 0.8333, 0.8333, 0.4649], ["Si", 0.6667, 1.0, 0.4649], ["Si", 0.8333, 0.3333, 0.4649], ["Si", 0.0, 0.6667, 0.4649], ["Si", 0.0, 0.1667, 0.4649], ["C", 0.1667, 0.6667, 0.4517], ["C", 0.3333, 0.0, 0.4517], ["C", 0.1667, 0.1667, 0.4517], ["C", 0.3333, 0.5, 0.4517], ["C", 0.5, 0.8333, 0.4517], ["C", 0.5, 0.3333, 0.4517], ["C", 0.6667, 0.6667, 0.4517], ["C", 0.8333, 0.0, 0.4517], ["C", 0.6667, 0.1667, 0.4517], ["C", 0.8333, 0.5, 0.4517], ["C", 0.0, 0.8333, 0.4517], ["C", 0.0, 0.3333, 0.4517], ["Si", 0.1667, 0.6667, 0.4125], ["Si", 0.3333, 0.0, 0.4125], ["Si", 0.1667, 0.1667, 0.4125], ["Si", 0.3333, 0.5, 0.4125], ["Si", 0.5, 0.8333, 0.4125], ["Si", 0.5, 0.3333, 0.4125], ["Si", 0.6667, 0.6667, 0.4125], ["Si", 0.8333, 0.0, 0.4125], ["Si", 0.6667, 0.1667, 0.4125], ["Si", 0.8333, 0.5, 0.4125], ["Si", 0.0, 0.8333, 0.4125], ["Si", 0.0, 0.3333, 0.4125], ["C", 1.0, 0.5, 0.3996], ["C", 0.1667, 0.8333, 0.3996], ["C", 0.0, 0.0, 0.3996], ["C", 0.1667, 0.3333, 0.3996], ["C", 0.3333, 0.6667, 0.3996], ["C", 0.3333, 0.1667, 0.3996], ["C", 0.5, 0.5, 0.3996], ["C", 0.6667, 0.8333, 0.3996], ["C", 0.5, 1.0, 0.3996], ["C", 0.6667, 0.3333, 0.3996], ["C", 0.8333, 0.6667, 0.3996], ["C", 0.8333, 0.1667, 0.3996], ["Si", 1.0, 0.5, 0.3602], ["Si", 0.1667, 0.8333, 0.3602], ["Si", 0.0, 0.0, 0.3602], ["Si", 0.1667, 0.3333, 0.3602], ["Si", 0.3333, 0.6667, 0.3602], ["Si", 0.3333, 0.1667, 0.3602], ["Si", 0.5, 0.5, 0.3602], ["Si", 0.6667, 0.8333, 0.3602], ["Si", 0.5, 1.0, 0.3602], ["Si", 0.6667, 0.3333, 0.3602], ["Si", 0.8333, 0.6667, 0.3602], ["Si", 0.8333, 0.1667, 0.3602], ["C", 0.1667, 0.6667, 0.3471], ["C", 0.3333, 0.0, 0.3471], ["C", 0.1667, 0.1667, 0.3471], ["C", 0.3333, 0.5, 0.3471], ["C", 0.5, 0.8333, 0.3471], ["C", 0.5, 0.3333, 0.3471], ["C", 0.6667, 0.6667, 0.3471], ["C", 0.8333, 0.0, 0.3471], ["C", 0.6667, 0.1667, 0.3471], ["C", 0.8333, 0.5, 0.3471], ["C", 0.0, 0.8333, 0.3471], ["C", 0.0, 0.3333, 0.3471], ["H", 0.1667, 0.6667, 0.3249], ["H", 0.3333, 0.0, 0.3249], ["H", 0.1667, 0.1667, 0.3249], ["H", 0.3333, 0.5, 0.3249], ["H", 0.5, 0.8333, 0.3249], ["H", 0.5, 0.3333, 0.3249], ["H", 0.6667, 0.6667, 0.3249], ["H", 0.8333, 0.0, 0.3249], ["H", 0.6667, 0.1667, 0.3249], ["H", 0.8333, 0.5, 0.3249], ["H", 0.0, 0.8333, 0.3249], ["H", 0.0, 0.3333, 0.3249], ["Si", 0.0014, 0.4998, 0.9985], ["Si", 0.1647, 0.8298, 0.0099], ["Si", 0.0024, 0.0055, 0.9979], ["Si", 0.1685, 0.3346, 0.9991], ["Si", 0.3373, 0.676, 0.9996], ["Si", 0.33, 0.164, 0.0008], ["Si", 0.4969, 0.4985, 0.9979], ["Si", 0.6699, 0.8308, 0.9983], ["Si", 0.5035, 0.0004, 0.0059], ["Si", 0.6652, 0.3317, 0.9975], ["Si", 0.8311, 0.6603, 0.9953], ["Si", 0.8368, 0.1661, 0.9972], ["C", 0.1671, 0.6643, 0.0142], ["C", 0.3345, 0.9979, 0.0146], ["C", 0.1664, 0.1663, 0.0136], ["C", 0.3351, 0.5058, 0.0124], ["C", 0.505, 0.8347, 0.0137], ["C", 0.4992, 0.3321, 0.0122], ["C", 0.6676, 0.6639, 0.0117], ["C", 0.8342, 0.9995, 0.012], ["C", 0.67, 0.1687, 0.0124], ["C", 0.833, 0.498, 0.0117], ["C", 0.9987, 0.8334, 0.0115], ["C", 0.9992, 0.3329, 0.0124], ["Si", 0.1663, 0.6644, 0.0535], ["Si", 0.3341, 0.0007, 0.0541], ["Si", 0.1662, 0.1672, 0.0522], ["Si", 0.3341, 0.501, 0.0516], ["Si", 0.5015, 0.8328, 0.053], ["Si", 0.5003, 0.3345, 0.0516], ["Si", 0.6669, 0.6655, 0.0511], ["Si", 0.834, 0.0005, 0.0514], ["Si", 0.6686, 0.1681, 0.0523], ["Si", 0.8323, 0.4993, 0.0511], ["Si", 0.9978, 0.8331, 0.0524], ["Si", 0.9992, 0.3327, 0.0515], ["C", 0.1667, 0.5, 0.0653], ["C", 0.3333, 0.8333, 0.0653], ["C", 0.1667, 1.0, 0.0653], ["C", 0.3333, 0.3333, 0.0653], ["C", 0.5, 0.6667, 0.0653], ["C", 0.5, 0.1667, 0.0653], ["C", 0.6667, 0.5, 0.0653], ["C", 0.8333, 0.8333, 0.0653], ["C", 0.6667, 1.0, 0.0653], ["C", 0.8333, 0.3333, 0.0653], ["C", 0.0, 0.6667, 0.0653], ["C", 0.0, 0.1667, 0.0653], ["Si", 0.1667, 0.5, 0.1047], ["Si", 0.3333, 0.8333, 0.1047], ["Si", 0.1667, 1.0, 0.1047], ["Si", 0.3333, 0.3333, 0.1047], ["Si", 0.5, 0.6667, 0.1047], ["Si", 0.5, 0.1667, 0.1047], ["Si", 0.6667, 0.5, 0.1047], ["Si", 0.8333, 0.8333, 0.1047], ["Si", 0.6667, 1.0, 0.1047], ["Si", 0.8333, 0.3333, 0.1047], ["Si", 0.0, 0.6667, 0.1047], ["Si", 0.0, 0.1667, 0.1047], ["C", 0.1667, 0.6667, 0.1178], ["C", 0.3333, 0.0, 0.1178], ["C", 0.1667, 0.1667, 0.1178], ["C", 0.3333, 0.5, 0.1178], ["C", 0.5, 0.8333, 0.1178], ["C", 0.5, 0.3333, 0.1178], ["C", 0.6667, 0.6667, 0.1178], ["C", 0.8333, 0.0, 0.1178], ["C", 0.6667, 0.1667, 0.1178], ["C", 0.8333, 0.5, 0.1178], ["C", 0.0, 0.8333, 0.1178], ["C", 0.0, 0.3333, 0.1178], ["Si", 0.1667, 0.6667, 0.157], ["Si", 0.3333, 0.0, 0.157], ["Si", 0.1667, 0.1667, 0.157], ["Si", 0.3333, 0.5, 0.157], ["Si", 0.5, 0.8333, 0.157], ["Si", 0.5, 0.3333, 0.157], ["Si", 0.6667, 0.6667, 0.157], ["Si", 0.8333, 0.0, 0.157], ["Si", 0.6667, 0.1667, 0.157], ["Si", 0.8333, 0.5, 0.157], ["Si", 0.0, 0.8333, 0.157], ["Si", 0.0, 0.3333, 0.157], ["C", 1.0, 0.5, 0.1699], ["C", 0.1667, 0.8333, 0.1699], ["C", 0.0, 0.0, 0.1699], ["C", 0.1667, 0.3333, 0.1699], ["C", 0.3333, 0.6667, 0.1699], ["C", 0.3333, 0.1667, 0.1699], ["C", 0.5, 0.5, 0.1699], ["C", 0.6667, 0.8333, 0.1699], ["C", 0.5, 1.0, 0.1699], ["C", 0.6667, 0.3333, 0.1699], ["C", 0.8333, 0.6667, 0.1699], ["C", 0.8333, 0.1667, 0.1699], ["Si", 1.0, 0.5, 0.2093], ["Si", 0.1667, 0.8333, 0.2093], ["Si", 0.0, 0.0, 0.2093], ["Si", 0.1667, 0.3333, 0.2093], ["Si", 0.3333, 0.6667, 0.2093], ["Si", 0.3333, 0.1667, 0.2093], ["Si", 0.5, 0.5, 0.2093], ["Si", 0.6667, 0.8333, 0.2093], ["Si", 0.5, 1.0, 0.2093], ["Si", 0.6667, 0.3333, 0.2093], ["Si", 0.8333, 0.6667, 0.2093], ["Si", 0.8333, 0.1667, 0.2093], ["C", 0.1667, 0.6667, 0.2224], ["C", 0.3333, 0.0, 0.2224], ["C", 0.1667, 0.1667, 0.2224], ["C", 0.3333, 0.5, 0.2224], ["C", 0.5, 0.8333, 0.2224], ["C", 0.5, 0.3333, 0.2224], ["C", 0.6667, 0.6667, 0.2224], ["C", 0.8333, 0.0, 0.2224], ["C", 0.6667, 0.1667, 0.2224], ["C", 0.8333, 0.5, 0.2224], ["C", 0.0, 0.8333, 0.2224], ["C", 0.0, 0.3333, 0.2224], ["H", 0.1667, 0.6667, 0.2446], ["H", 0.3333, 0.0, 0.2446], ["H", 0.1667, 0.1667, 0.2446], ["H", 0.3333, 0.5, 0.2446], ["H", 0.5, 0.8333, 0.2446], ["H", 0.5, 0.3333, 0.2446], ["H", 0.6667, 0.6667, 0.2446], ["H", 0.8333, 0.0, 0.2446], ["H", 0.6667, 0.1667, 0.2446], ["H", 0.8333, 0.5, 0.2446], ["H", 0.0, 0.8333, 0.2446], ["H", 0.0, 0.3333, 0.2446], ["Tb", 0.849, 0.5118, 0.6319], ["O", 0.5726, 0.1087, 0.731], ["O", 0.6639, 0.3281, 0.6045], ["O", 0.8339, 0.7658, 0.6689], ["Tb", 0.0308, 0.1892, 0.935], ["N", 0.9782, 0.1757, 0.7244], ["Tb", 0.9343, 0.803, 0.8734], ["Tb", 0.4379, 0.8957, 0.8151], ["O", 0.6595, 0.3172, 0.9638], ["O", 0.002, 0.4999, 0.6037], ["O", 0.9825, 0.0113, 0.85], ["O", 0.2472, 0.2462, 0.9116], ["Tb", 0.4169, 0.4659, 0.7406], ["O", 0.6419, 0.4562, 0.915], ["Ba", 0.7976, 0.6197, 0.7297], ["N", 0.9733, 0.11, 0.7937], ["Ba", 0.0486, 0.4343, 0.7625], ["O", 0.7198, 0.3401, 0.6588], ["O", 0.0465, 0.9301, 0.7279], ["O", 0.2672, 0.5175, 0.7164], ["Ba", 0.6435, 0.3609, 0.8276], ["O", 0.1921, 0.3706, 0.8429], ["O", 0.7562, 0.8055, 0.8969], ["Tb", 0.354, 0.5452, 0.8112], ["O", 0.4024, 0.0581, 0.9173], ["N", 0.3186, 0.2419, 0.7233], ["Tb", 0.6539, 0.6557, 0.9337], ["N", 0.9606, 0.6847, 0.7778], ["O", 0.6684, 0.8539, 0.6039], ["Tb", 0.0188, 0.6401, 0.8179], ["O", 0.3389, 0.6848, 0.6607], ["Tb", 0.1781, 0.0639, 0.8244], ["O", 0.5391, 0.7785, 0.7982], ["Tb", 0.1139, 0.138, 0.7562], ["O", 0.2385, 0.6684, 0.8092], ["N", 0.1653, 0.3206, 0.6079], ["Tb", 0.6518, 0.1426, 0.6354], ["O", 0.3392, 0.6861, 0.6031], ["Ba", 0.1362, 0.5678, 0.8751], ["O", 0.2513, 0.8361, 0.713], ["Tb", 0.2627, 0.043, 0.6948], ["O", 0.8426, 0.6522, 0.8404], ["Tb", 0.5611, 0.7467, 0.8715], ["Tb", 0.3201, 0.8469, 0.6318], ["Ba", 0.5084, 0.8775, 0.7], ["O", 0.4961, 0.4887, 0.6051], ["O", 0.8312, 0.1573, 0.9635], ["Tb", 0.9684, 0.2103, 0.8324], ["O", 0.339, 0.7126, 0.9667], ["O", 0.274, 0.4004, 0.7748], ["Ba", 0.7177, 0.0198, 0.7635], ["O", 0.1595, 0.8667, 0.8457], ["O", 0.0679, 0.6809, 0.6527], ["Tb", 0.1491, 0.6209, 0.6916], ["O", 0.0457, 0.3948, 0.9139], ["O", 0.4935, 0.0097, 0.6032], ["N", 0.171, 0.3322, 0.9649], ["O", 0.7632, 0.0525, 0.6644], ["Tb", 0.8846, 0.9514, 0.6979], ["Ba", 0.3603, 0.224, 0.6235], ["Tb", 0.3488, 0.3741, 0.8735], ["O", 0.9249, 0.3994, 0.8259], ["Tb", 0.8515, 0.4914, 0.9343], ["O", 0.8259, 0.1743, 0.6047], ["O", 0.0053, 0.6883, 0.9034], ["O", 0.9727, 0.5293, 0.721], ["O", 0.3221, 0.1293, 0.9684], ["Ba", 0.7889, 0.7878, 0.8031], ["O", 0.4872, 0.4895, 0.964], ["Ba", 0.5941, 0.6917, 0.641], ["Ba", 0.7998, 0.2719, 0.7013], ["N", 0.4885, 0.9086, 0.8594], ["O", 0.5831, 0.4292, 0.7615], ["Tb", 0.0077, 0.8582, 0.6367], ["N", 0.1779, 0.8837, 0.6056], ["Tb", 0.4444, 0.2756, 0.9351], ["O", 0.0558, 0.3718, 0.6644], ["O", 0.4198, 0.0371, 0.6607], ["Ba", 0.5792, 0.9827, 0.9379], ["Tb", 0.4795, 0.1913, 0.7593], ["O", 0.0233, 0.5232, 0.9654], ["O", 0.0068, 0.007, 0.9644], ["Tb", 0.9744, 0.1538, 0.6347], ["Tb", 0.1795, 0.5088, 0.6291], ["O", 0.5058, 0.56, 0.8431], ["N", 0.1088, 0.0801, 0.6665], ["Tb", 0.1437, 0.8366, 0.7535], ["O", 0.8368, 0.6765, 0.6059], ["N", 0.8385, 0.6605, 0.9604], ["N", 0.3772, 0.1964, 0.8498], ["Tb", 0.3606, 0.0093, 0.874], ["Tb", 0.1583, 0.2966, 0.6955], ["O", 0.9898, 0.0035, 0.6049], ["O", 0.5604, 0.1124, 0.7942], ["O", 0.6553, 0.8221, 0.9649], ["O", 0.2476, 0.0391, 0.7788], ["Tb", 0.2525, 0.5232, 0.9389], ["Ba", 0.1297, 0.8714, 0.9441], ["N", 0.4119, 0.5982, 0.9023], ["O", 0.6944, 0.8185, 0.7254]]}, "structure_after_r2scan": {"lattice_angstrom": [[9.228, 5.328, 0.0], [-9.228, 5.328, 0.0], [0.0, 0.0, 48.119]], "sites_fractional": [["Si", 0.9983, 0.5001, 0.5701], ["Si", 0.1649, 0.838, 0.5711], ["Si", 0.9949, 0.9964, 0.5698], ["Si", 0.1654, 0.3323, 0.5725], ["Si", 0.3338, 0.6688, 0.5691], ["Si", 0.3318, 0.164, 0.5591], ["Si", 0.4969, 0.4995, 0.571], ["Si", 0.6662, 0.8373, 0.5708], ["Si", 0.5003, 0.0006, 0.5691], ["Si", 0.6675, 0.3316, 0.571], ["Si", 0.8308, 0.6676, 0.5706], ["Si", 0.8321, 0.1677, 0.5702], ["C", 0.1651, 0.6687, 0.5572], ["C", 0.3335, 0.9984, 0.5551], ["C", 0.1641, 0.1652, 0.5568], ["C", 0.3313, 0.4989, 0.5572], ["C", 0.4995, 0.8348, 0.5562], ["C", 0.5006, 0.3335, 0.5568], ["C", 0.6641, 0.6667, 0.5576], ["C", 0.8332, 0.0022, 0.5566], ["C", 0.6663, 0.1671, 0.5566], ["C", 0.831, 0.4999, 0.5573], ["C", 0.997, 0.8327, 0.5566], ["C", 0.0, 0.3336, 0.5573], ["Si", 0.1657, 0.6667, 0.5179], ["Si", 0.3332, 0.9982, 0.516], ["Si", 0.1649, 0.1665, 0.5166], ["Si", 0.3326, 0.5001, 0.518], ["Si", 0.5005, 0.8336, 0.5174], ["Si", 0.5016, 0.3345, 0.5165], ["Si", 0.666, 0.6671, 0.5181], ["Si", 0.8328, 0.9998, 0.5176], ["Si", 0.6674, 0.1669, 0.5175], ["Si", 0.8332, 0.4998, 0.5179], ["Si", 0.9986, 0.8323, 0.5176], ["Si", 0.0005, 0.3339, 0.518], ["C", 0.1667, 0.5, 0.5042], ["C", 0.3333, 0.8333, 0.5042], ["C", 0.1667, 1.0, 0.5042], ["C", 0.3333, 0.3333, 0.5042], ["C", 0.5, 0.6667, 0.5042], ["C", 0.5, 0.1667, 0.5042], ["C", 0.6667, 0.5, 0.5042], ["C", 0.8333, 0.8333, 0.5042], ["C", 0.6667, 1.0, 0.5042], ["C", 0.8333, 0.3333, 0.5042], ["C", 0.0, 0.6667, 0.5042], ["C", 0.0, 0.1667, 0.5042], ["Si", 0.1667, 0.5, 0.4649], ["Si", 0.3333, 0.8333, 0.4649], ["Si", 0.1667, 1.0, 0.4649], ["Si", 0.3333, 0.3333, 0.4649], ["Si", 0.5, 0.6667, 0.4649], ["Si", 0.5, 0.1667, 0.4649], ["Si", 0.6667, 0.5, 0.4649], ["Si", 0.8333, 0.8333, 0.4649], ["Si", 0.6667, 1.0, 0.4649], ["Si", 0.8333, 0.3333, 0.4649], ["Si", 0.0, 0.6667, 0.4649], ["Si", 0.0, 0.1667, 0.4649], ["C", 0.1667, 0.6667, 0.4517], ["C", 0.3333, 0.0, 0.4517], ["C", 0.1667, 0.1667, 0.4517], ["C", 0.3333, 0.5, 0.4517], ["C", 0.5, 0.8333, 0.4517], ["C", 0.5, 0.3333, 0.4517], ["C", 0.6667, 0.6667, 0.4517], ["C", 0.8333, 0.0, 0.4517], ["C", 0.6667, 0.1667, 0.4517], ["C", 0.8333, 0.5, 0.4517], ["C", 0.0, 0.8333, 0.4517], ["C", 0.0, 0.3333, 0.4517], ["Si", 0.1667, 0.6667, 0.4125], ["Si", 0.3333, 0.0, 0.4125], ["Si", 0.1667, 0.1667, 0.4125], ["Si", 0.3333, 0.5, 0.4125], ["Si", 0.5, 0.8333, 0.4125], ["Si", 0.5, 0.3333, 0.4125], ["Si", 0.6667, 0.6667, 0.4125], ["Si", 0.8333, 0.0, 0.4125], ["Si", 0.6667, 0.1667, 0.4125], ["Si", 0.8333, 0.5, 0.4125], ["Si", 0.0, 0.8333, 0.4125], ["Si", 0.0, 0.3333, 0.4125], ["C", 1.0, 0.5, 0.3996], ["C", 0.1667, 0.8333, 0.3996], ["C", 0.0, 0.0, 0.3996], ["C", 0.1667, 0.3333, 0.3996], ["C", 0.3333, 0.6667, 0.3996], ["C", 0.3333, 0.1667, 0.3996], ["C", 0.5, 0.5, 0.3996], ["C", 0.6667, 0.8333, 0.3996], ["C", 0.5, 1.0, 0.3996], ["C", 0.6667, 0.3333, 0.3996], ["C", 0.8333, 0.6667, 0.3996], ["C", 0.8333, 0.1667, 0.3996], ["Si", 1.0, 0.5, 0.3602], ["Si", 0.1667, 0.8333, 0.3602], ["Si", 0.0, 0.0, 0.3602], ["Si", 0.1667, 0.3333, 0.3602], ["Si", 0.3333, 0.6667, 0.3602], ["Si", 0.3333, 0.1667, 0.3602], ["Si", 0.5, 0.5, 0.3602], ["Si", 0.6667, 0.8333, 0.3602], ["Si", 0.5, 1.0, 0.3602], ["Si", 0.6667, 0.3333, 0.3602], ["Si", 0.8333, 0.6667, 0.3602], ["Si", 0.8333, 0.1667, 0.3602], ["C", 0.1667, 0.6667, 0.3471], ["C", 0.3333, 0.0, 0.3471], ["C", 0.1667, 0.1667, 0.3471], ["C", 0.3333, 0.5, 0.3471], ["C", 0.5, 0.8333, 0.3471], ["C", 0.5, 0.3333, 0.3471], ["C", 0.6667, 0.6667, 0.3471], ["C", 0.8333, 0.0, 0.3471], ["C", 0.6667, 0.1667, 0.3471], ["C", 0.8333, 0.5, 0.3471], ["C", 0.0, 0.8333, 0.3471], ["C", 0.0, 0.3333, 0.3471], ["H", 0.1667, 0.6667, 0.3249], ["H", 0.3333, 0.0, 0.3249], ["H", 0.1667, 0.1667, 0.3249], ["H", 0.3333, 0.5, 0.3249], ["H", 0.5, 0.8333, 0.3249], ["H", 0.5, 0.3333, 0.3249], ["H", 0.6667, 0.6667, 0.3249], ["H", 0.8333, 0.0, 0.3249], ["H", 0.6667, 0.1667, 0.3249], ["H", 0.8333, 0.5, 0.3249], ["H", 0.0, 0.8333, 0.3249], ["H", 0.0, 0.3333, 0.3249], ["Si", 0.0009, 0.4998, 0.999], ["Si", 0.1648, 0.8294, 0.0099], ["Si", 0.002, 0.0046, 0.9981], ["Si", 0.1691, 0.3348, 0.9979], ["Si", 0.3361, 0.676, 0.9993], ["Si", 0.3311, 0.1643, 0.0003], ["Si", 0.4972, 0.4973, 0.998], ["Si", 0.6701, 0.8312, 0.9984], ["Si", 0.5025, 0.9995, 0.0093], ["Si", 0.6642, 0.3307, 0.9975], ["Si", 0.8317, 0.6601, 0.9957], ["Si", 0.8371, 0.165, 0.9976], ["C", 0.1668, 0.6644, 0.0143], ["C", 0.3336, 0.9981, 0.0149], ["C", 0.1673, 0.1669, 0.013], ["C", 0.3348, 0.5054, 0.0118], ["C", 0.5042, 0.834, 0.0137], ["C", 0.4992, 0.3313, 0.0123], ["C", 0.6674, 0.6641, 0.0116], ["C", 0.8343, 0.9988, 0.0122], ["C", 0.6691, 0.1672, 0.0123], ["C", 0.8323, 0.4967, 0.0117], ["C", 0.999, 0.8331, 0.0116], ["C", 0.0001, 0.3328, 0.0121], ["Si", 0.166, 0.6643, 0.0535], ["Si", 0.3333, 0.0006, 0.0546], ["Si", 0.1664, 0.1679, 0.0517], ["Si", 0.3336, 0.5008, 0.0512], ["Si", 0.5013, 0.8322, 0.0532], ["Si", 0.5001, 0.3345, 0.0515], ["Si", 0.667, 0.6655, 0.051], ["Si", 0.8344, 0.0003, 0.0514], ["Si", 0.6686, 0.1678, 0.0527], ["Si", 0.8318, 0.4989, 0.0511], ["Si", 0.998, 0.8327, 0.0524], ["Si", 0.9997, 0.3325, 0.0513], ["C", 0.1667, 0.5, 0.0653], ["C", 0.3333, 0.8333, 0.0653], ["C", 0.1667, 1.0, 0.0653], ["C", 0.3333, 0.3333, 0.0653], ["C", 0.5, 0.6667, 0.0653], ["C", 0.5, 0.1667, 0.0653], ["C", 0.6667, 0.5, 0.0653], ["C", 0.8333, 0.8333, 0.0653], ["C", 0.6667, 1.0, 0.0653], ["C", 0.8333, 0.3333, 0.0653], ["C", 0.0, 0.6667, 0.0653], ["C", 0.0, 0.1667, 0.0653], ["Si", 0.1667, 0.5, 0.1047], ["Si", 0.3333, 0.8333, 0.1047], ["Si", 0.1667, 1.0, 0.1047], ["Si", 0.3333, 0.3333, 0.1047], ["Si", 0.5, 0.6667, 0.1047], ["Si", 0.5, 0.1667, 0.1047], ["Si", 0.6667, 0.5, 0.1047], ["Si", 0.8333, 0.8333, 0.1047], ["Si", 0.6667, 1.0, 0.1047], ["Si", 0.8333, 0.3333, 0.1047], ["Si", 0.0, 0.6667, 0.1047], ["Si", 0.0, 0.1667, 0.1047], ["C", 0.1667, 0.6667, 0.1178], ["C", 0.3333, 0.0, 0.1178], ["C", 0.1667, 0.1667, 0.1178], ["C", 0.3333, 0.5, 0.1178], ["C", 0.5, 0.8333, 0.1178], ["C", 0.5, 0.3333, 0.1178], ["C", 0.6667, 0.6667, 0.1178], ["C", 0.8333, 0.0, 0.1178], ["C", 0.6667, 0.1667, 0.1178], ["C", 0.8333, 0.5, 0.1178], ["C", 0.0, 0.8333, 0.1178], ["C", 0.0, 0.3333, 0.1178], ["Si", 0.1667, 0.6667, 0.157], ["Si", 0.3333, 0.0, 0.157], ["Si", 0.1667, 0.1667, 0.157], ["Si", 0.3333, 0.5, 0.157], ["Si", 0.5, 0.8333, 0.157], ["Si", 0.5, 0.3333, 0.157], ["Si", 0.6667, 0.6667, 0.157], ["Si", 0.8333, 0.0, 0.157], ["Si", 0.6667, 0.1667, 0.157], ["Si", 0.8333, 0.5, 0.157], ["Si", 0.0, 0.8333, 0.157], ["Si", 0.0, 0.3333, 0.157], ["C", 1.0, 0.5, 0.1699], ["C", 0.1667, 0.8333, 0.1699], ["C", 0.0, 0.0, 0.1699], ["C", 0.1667, 0.3333, 0.1699], ["C", 0.3333, 0.6667, 0.1699], ["C", 0.3333, 0.1667, 0.1699], ["C", 0.5, 0.5, 0.1699], ["C", 0.6667, 0.8333, 0.1699], ["C", 0.5, 1.0, 0.1699], ["C", 0.6667, 0.3333, 0.1699], ["C", 0.8333, 0.6667, 0.1699], ["C", 0.8333, 0.1667, 0.1699], ["Si", 1.0, 0.5, 0.2093], ["Si", 0.1667, 0.8333, 0.2093], ["Si", 0.0, 0.0, 0.2093], ["Si", 0.1667, 0.3333, 0.2093], ["Si", 0.3333, 0.6667, 0.2093], ["Si", 0.3333, 0.1667, 0.2093], ["Si", 0.5, 0.5, 0.2093], ["Si", 0.6667, 0.8333, 0.2093], ["Si", 0.5, 1.0, 0.2093], ["Si", 0.6667, 0.3333, 0.2093], ["Si", 0.8333, 0.6667, 0.2093], ["Si", 0.8333, 0.1667, 0.2093], ["C", 0.1667, 0.6667, 0.2224], ["C", 0.3333, 0.0, 0.2224], ["C", 0.1667, 0.1667, 0.2224], ["C", 0.3333, 0.5, 0.2224], ["C", 0.5, 0.8333, 0.2224], ["C", 0.5, 0.3333, 0.2224], ["C", 0.6667, 0.6667, 0.2224], ["C", 0.8333, 0.0, 0.2224], ["C", 0.6667, 0.1667, 0.2224], ["C", 0.8333, 0.5, 0.2224], ["C", 0.0, 0.8333, 0.2224], ["C", 0.0, 0.3333, 0.2224], ["H", 0.1667, 0.6667, 0.2446], ["H", 0.3333, 0.0, 0.2446], ["H", 0.1667, 0.1667, 0.2446], ["H", 0.3333, 0.5, 0.2446], ["H", 0.5, 0.8333, 0.2446], ["H", 0.5, 0.3333, 0.2446], ["H", 0.6667, 0.6667, 0.2446], ["H", 0.8333, 0.0, 0.2446], ["H", 0.6667, 0.1667, 0.2446], ["H", 0.8333, 0.5, 0.2446], ["H", 0.0, 0.8333, 0.2446], ["H", 0.0, 0.3333, 0.2446], ["Tb", 0.8462, 0.5188, 0.6354], ["O", 0.5944, 0.0937, 0.7297], ["O", 0.6634, 0.3268, 0.6051], ["O", 0.8314, 0.7235, 0.6648], ["Tb", 0.025, 0.1822, 0.935], ["N", 0.9734, 0.1331, 0.7229], ["Tb", 0.9071, 0.7721, 0.8735], ["Tb", 0.409, 0.8859, 0.8105], ["O", 0.6591, 0.3111, 0.964], ["O", 0.9943, 0.4975, 0.6043], ["O", 0.9505, 0.9727, 0.848], ["O", 0.2224, 0.2147, 0.9094], ["Tb", 0.4119, 0.436, 0.7418], ["O", 0.64, 0.4532, 0.916], ["Ba", 0.7898, 0.5942, 0.7342], ["N", 0.9758, 0.0894, 0.7922], ["Ba", 0.0354, 0.3787, 0.7645], ["O", 0.7261, 0.3344, 0.6609], ["O", 0.0463, 0.8868, 0.7247], ["O", 0.2629, 0.4813, 0.7161], ["Ba", 0.6146, 0.3319, 0.8221], ["O", 0.1626, 0.3556, 0.8416], ["O", 0.7266, 0.7822, 0.8965], ["Tb", 0.331, 0.5438, 0.8098], ["O", 0.4074, 0.0615, 0.9156], ["N", 0.3109, 0.2065, 0.7242], ["Tb", 0.6597, 0.6541, 0.9362], ["N", 0.9342, 0.6993, 0.7808], ["O", 0.6688, 0.8511, 0.6039], ["Tb", 0.9915, 0.6157, 0.8164], ["O", 0.3453, 0.6711, 0.6613], ["Tb", 0.144, 0.0164, 0.8208], ["O", 0.5121, 0.7629, 0.7961], ["Tb", 0.1008, 0.0775, 0.7537], ["O", 0.2051, 0.6646, 0.7946], ["N", 0.1598, 0.3145, 0.6077], ["Tb", 0.6508, 0.1409, 0.6352], ["O", 0.3368, 0.6736, 0.6031], ["Ba", 0.1051, 0.5385, 0.8739], ["O", 0.2709, 0.8195, 0.7139], ["Tb", 0.2581, 0.0091, 0.6947], ["O", 0.8132, 0.6097, 0.8424], ["Tb", 0.5221, 0.7191, 0.8722], ["Tb", 0.3237, 0.836, 0.6319], ["Ba", 0.5246, 0.8687, 0.6977], ["O", 0.4911, 0.4774, 0.6043], ["O", 0.83, 0.1562, 0.9641], ["Tb", 0.9465, 0.1798, 0.8302], ["O", 0.3379, 0.7182, 0.9666], ["O", 0.2786, 0.3936, 0.7765], ["Ba", 0.7121, 0.9849, 0.7623], ["O", 0.1248, 0.8272, 0.8453], ["O", 0.0792, 0.6656, 0.6536], ["Tb", 0.1621, 0.6032, 0.6936], ["O", 0.0022, 0.378, 0.9162], ["O", 0.4903, 0.0053, 0.6029], ["N", 0.1753, 0.3355, 0.9633], ["O", 0.758, 0.0437, 0.6631], ["Tb", 0.8867, 0.9116, 0.6967], ["Ba", 0.3512, 0.2126, 0.6233], ["Tb", 0.3166, 0.3437, 0.8695], ["O", 0.91, 0.3709, 0.8183], ["Tb", 0.8464, 0.4772, 0.9342], ["O", 0.8248, 0.1692, 0.6044], ["O", 0.0015, 0.6823, 0.9048], ["O", 0.0026, 0.5424, 0.7285], ["O", 0.3267, 0.1252, 0.9681], ["Ba", 0.7547, 0.7603, 0.8082], ["O", 0.4901, 0.4843, 0.9643], ["Ba", 0.5892, 0.6759, 0.639], ["Ba", 0.8165, 0.2635, 0.7011], ["N", 0.4425, 0.8694, 0.8558], ["O", 0.5743, 0.389, 0.7634], ["Tb", 0.0112, 0.8516, 0.6342], ["N", 0.1802, 0.8711, 0.6052], ["Tb", 0.4301, 0.2726, 0.9333], ["O", 0.055, 0.352, 0.6656], ["O", 0.4213, 0.0273, 0.6605], ["Ba", 0.5803, 0.9975, 0.939], ["Tb", 0.4734, 0.1546, 0.7566], ["O", 0.0258, 0.5267, 0.9659], ["O", 0.0048, 0.0055, 0.9645], ["Tb", 0.9675, 0.142, 0.6343], ["Tb", 0.1693, 0.5002, 0.6299], ["O", 0.4783, 0.5432, 0.8419], ["N", 0.1053, 0.0555, 0.6656], ["Tb", 0.1353, 0.7717, 0.7549], ["O", 0.8339, 0.6715, 0.6048], ["N", 0.8425, 0.6602, 0.9609], ["N", 0.3434, 0.1593, 0.846], ["Tb", 0.3291, 0.9809, 0.8731], ["Tb", 0.1558, 0.2636, 0.695], ["O", 0.9937, 0.9996, 0.6039], ["O", 0.5659, 0.0942, 0.7923], ["O", 0.6527, 0.8247, 0.965], ["O", 0.2509, 0.9903, 0.7779], ["Tb", 0.2205, 0.5253, 0.9387], ["Ba", 0.1239, 0.8649, 0.9442], ["N", 0.3463, 0.5604, 0.8981], ["O", 0.6935, 0.7834, 0.7237]]}, "definitions": "The barrier for holes is the channel's valence edge less the insulator's, and that for electrons is the insulator's conduction edge less the channel's. By our own rule, the glass's valence edge passes over one filled level for every 20 anions, which in oxides usually puts it 0.2 to 0.7 eV under the highest, and with nitrogen can put it further. Its conduction edge passes over up to as many empty levels that are spread over fewer than ten atoms.", "notes_on_the_results": {"known_limit": "Against 12 measured cases on GaN and SiC, ten of this method's conduction edges were within about 0.8 eV, as often high as low. MgO's was about 3 eV too low, and that of an oxide of Al and Ti 1.5 eV too high. So a change in the barrier for electrons between insulators was no better than predicting none. Where our DFT code holds a lanthanide's 4f shell in the core, it uses pslibrary's PAW files with an added f projector. That projector was set by agreement with VASP, so a repeat in VASP isn't wholly independent. "}, "run_times": ["r²SCAN and HSE06 on the channel's crystal in our DFT code (8 atoms): 8 s on 16 vCPUs (Intel Xeon).", "melt, quench and vibrations of the glass with PET-MAD, 6 runs (96 atoms): 1,498 to 1,754 s each on 4 vCPUs (AMD EPYC).", "r²SCAN relaxation of the glass in our DFT code, 6 runs (96 atoms): 163 to 958 s each on 16 vCPUs (AMD EPYC, Intel Xeon).", "levels of the glass in our DFT code, once with HSE06 and twice with dielectric-dependent PBE0, 6 runs (96 atoms): 318 to 675 s each on 16 vCPUs (AMD EPYC, Intel Xeon).", "melt and quench of the insulator on the channel with PET-MAD, 10 runs (268 atoms): 740 to 1,811 s each on 16 vCPUs (AMD EPYC, Intel Xeon).", "r²SCAN relaxation of the stack in our DFT code, 10 runs (364 atoms): 273 to 986 s each on 16 vCPUs (AMD EPYC, Intel Xeon)."]}